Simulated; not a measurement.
{"formula": "Fe2Ir", "space_group": "Cmcm", "property": "Mössbauer parameters", "of": {"nucleus": "193Ir"}, "method": {"name": "r²SCAN", "program": "dft", "known_error": "These runs use the DFT code's usual PAW data, as the ground state did."}, "notes": ["The hyperfine field rests on the calculated magnetic order, leaves out its orbital and dipolar parts, which can be as large, and isn't given as a value. It has hardly been tested at this nucleus, and may be several times off.", "Spin–orbit coupling is left out, which can move the gradients at and beside Ir. In our tests it moved some heavy elements' by next to nothing, and Bi's in Bi₂Se₃ by over half.", "The gradients are those of the magnetic state, whose order, uneven filling of the orbitals or slight distortion can give a site a gradient or an asymmetry that the structure's symmetry forbids.", "The line was fitted to shifts from −2.26 to +0.26 mm/s, so one outside that range may be further off.", "The remaining notes are on the crystal's structure and ground state.", "r²SCAN puts the magnetic metals Cr, Fe and Co too low in energy beside many of their compounds, so one that has been made can seem unstable, most of all where that element is among its competing phases.", "The magnetic orders were compared without spin–orbit coupling, which is strong on Ir, and can change which is lowest.", "r²SCAN can give a metal moments that are too large, or that the real one lacks, and can choose the wrong order."], "caution": "The crystal's structure or ground state is in some doubt; see the notes after the results.", "structure": {"cell": {"a": 2.935, "b": 12.647, "c": 4.215}, "sites": [["Fe", "4c", 0, 0.0874, 0.25], ["Fe", "4c", 0, 0.7486, 0.25], ["Ir", "4c", 0, 0.4161, 0.25]], "relaxed_in": "r²SCAN", "starting_structure": "a calculated one from the Alexandria database"}, "values": {"sites": {"Ir": {"isomer_shift_mm_per_s": 0.27, "quadrupole_splitting_mm_per_s": 0.25, "Vzz_1e21_V_per_m2": 1.58, "asymmetry": 0.45, "Vzz_axis": "along b", "contact_hyperfine_field_T": null}}}, "ground_state": {"method": "r²SCAN", "program": "dft", "energy_above_hull_meV_per_atom": 20, "magnetic_order": "ferromagnetic"}, "notes_on_the_results": {"notes": ["The parameters are for atoms at rest. Velocities are for the γ ray of 73 keV. The splitting has the sign of eQVzz, for the ground level's tabulated quadrupole moment Q of +751 mb (Stone, IAEA, INDC(NDS)-0833, 2021).", "At Ir, a coarser mesh of k-points changes the quadrupole splitting by 0.02 mm/s.", "At Ir the calculation gives a contact hyperfine field of −149.2 T, counted as positive along the crystal's net spin moment.", "By Löwdin's projections in the DFT code, Ir's d orbitals hold 8.14 electrons, and dxy + dx²−y² − (dxz + dyz)/2 − dz² is −0.02, with z along the axis of Vzz. These counts move charge from anions to cations, so they compare only between sites with like neighbours, and to about 0.03 electron. A positive imbalance makes Vzz more positive, but uneven p orbitals, which aren't counted, often outweigh it.", "The isomer shift is against Ir metal, from the density at the nucleus by a straight line that is fitted to the measured shifts of 7 sites. So few sites make the known error itself unsure, and five of them are complex ions, which we calculated in salts of our own choice.", "The remaining notes are on the crystal's structure and ground state.", "The crystal's relaxation moved far from the starting structure."]}, "run_times": {"this_property": ["r²SCAN single point with electric field gradients (6 atoms, 5,390 k-points, spin-polarised): 47 s on 16 vCPUs (Intel Xeon).", "r²SCAN single point with electric field gradients on a coarser k-mesh as a check (6 atoms, 2,500 k-points, spin-polarised): 70 s on 4 vCPUs (Intel Xeon).", "r²SCAN single point (6 atoms, 1,120 k-points, spin-polarised): 65 s on 4 vCPUs (AMD EPYC).", "Together these used 22 vCPU-minutes."]}}